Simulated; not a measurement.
{"material": "amorphous Ta₇₄Si₂₆ oxide", "family": "optical oxide films and glasses", "design": {"base": "Ta", "second": "Si", "second_percent": 26, "third": null, "third_percent": 0, "fourth": null, "fourth_percent": 0}, "nominal_atomic_percent": {"O": 70.33, "Si": 7.72, "Ta": 21.96}, "method": "One cell of this glass, which learned potentials quenched from the melt and DFT then relaxed. One cell's values scatter about the glass's. Springs kept the hot anions from pairing. So fast a quench leaves more disorder than a real glass has, and the composition may really crystallise or unmix. VASP then calculated the cells in r²SCAN+rVV10 at one k-point, without spin. A cell counts as relaxed if no force is over 0.15 eV/Å. A learned potential proposes how the ions follow a strain or a field, and directions in which it slides are pinned. That can leave one cell's modulus a fifth too high. The moduli are Voigt's averages, an upper bound. Neighbours are counted within 1.32 times the cation's usual distance to its three nearest anions, and their means are over the cations. The mean bond length averages each kind of bond's median. The formation energy is from the elements' crystals and molecules, whose runs had their own cutoff and k-meshes, with no correction. The electrons' responses are plain r²SCAN's. The spectrum is of independent electrons on a finer mesh, with the empty bands raised by HSE06's shift. Tauc's line is fitted where α is 30,000 to 200,000 per cm, and no gap is given where it ends well below the cells' lowest transitions. The index is at 633 nm, from ε∞ in a finite field, with that spectrum's dispersion.", "check_against_measurements": {"summary": "Against measurements on dense films and bulk glasses of oxides and oxynitrides, this method's mean error, and its root-mean-square error in a change, were: density 1% low and 5% (45 cases); Young's modulus 18% low and 21% (29 cases); index 1% high and 3% (34 cases); dielectric constant κ 3% low and 37% (76 cases); Tauc gap 13% low and 23% (31 cases, and 1 with no value). Over amorphous materials of all sorts, they were 1% high and 2% for 50 bond lengths, and 1% high and 13% for 53 coordination numbers. No formation energy or thermal conductivity was compared.", "properties": {"density": {"bar": "met", "least_change_taken_as_resolved": "12%"}, "Young's modulus": {"bar": "missed, with an error in a change of 21% (23% among films), against a bar of 11% and 64% for predicting no change", "least_change_taken_as_resolved": "26%"}, "refractive index": {"bar": "missed, with an error in a change of 4.1% among films, against a bar of 3.5% and 19% for predicting no change", "least_change_taken_as_resolved": "7%"}, "dielectric constant κ": {"bar": "missed, with an error in a change of 37% (45% among films), against a bar of 15% and 90% for predicting no change", "least_change_taken_as_resolved": "57%"}, "Tauc gap": {"bar": "missed, with an error in a change of 23%, against a bar of 9% and 39% for predicting no change", "least_change_taken_as_resolved": "26%"}, "mean bond length": {"bar": "missed, with an error in a change of 2.7% among films, against a bar of 2% and 22% for predicting no change", "least_change_taken_as_resolved": "4%"}, "mean coordination number": {"bar": "missed, with an error in a change of 13% (15% among films), against a bar of 10% and 69% for predicting no change", "least_change_taken_as_resolved": "17%"}}}, "atoms_in_the_cell": {"O": 71, "Si": 8, "Ta": 22}, "density_g_per_cm3": 5.648, "youngs_modulus_gpa": 72.908, "mean_coordination": 5.0, "mean_bond_length_angstrom": 1.875, "formation_energy_ev_per_atom": -2.968, "bulk_modulus_gpa": 42.45, "shear_modulus_gpa": 30.034, "failures": [], "structure_from_the_learned_potential": {"cubic_cell_side_angstrom": 11.685, "positions_angstrom": {"O": [[8.682, 0.022, 9.526], [2.23, 0.215, 5.428], [2.716, 11.212, 0.718], [10.213, 2.161, 9.745], [2.186, 6.174, 9.344], [9.587, 6.493, 3.354], [2.328, 7.553, 2.801], [0.523, 0.496, 10.462], [7.398, 9.065, 6.761], [2.293, 2.062, 0.316], [8.02, 8.336, 2.474], [1.283, 9.978, 3.719], [9.42, 11.064, 1.896], [6.375, 7.045, 0.181], [8.987, 2.086, 6.792], [6.971, 0.329, 2.422], [3.606, 9.518, 10.586], [10.128, 11.435, 4.386], [9.602, 3.781, 0.104], [0.081, 10.426, 0.772], [11.168, 1.826, 0.855], [3.333, 8.513, 5.083], [8.723, 2.045, 1.899], [9.313, 2.038, 4.42], [3.239, 1.907, 3.294], [5.387, 9.473, 1.083], [9.144, 8.616, 4.916], [0.251, 5.977, 2.032], [0.39, 6.307, 7.485], [4.491, 4.315, 11.235], [10.864, 10.083, 9.656], [6.246, 3.474, 1.95], [1.608, 4.86, 11.684], [1.312, 7.805, 11.665], [2.747, 4.774, 2.393], [8.708, 4.291, 9.384], [11.13, 0.383, 7.63], [0.964, 4.079, 4.396], [5.639, 11.367, 10.324], [6.492, 0.232, 7.727], [7.608, 5.229, 4.604], [0.969, 0.684, 2.579], [7.497, 0.011, 4.766], [3.588, 6.768, 0.118], [11.22, 4.571, 9.83], [0.051, 1.864, 5.551], [9.962, 8.802, 0.362], [7.342, 1.627, 11.283], [0.592, 3.793, 7.204], [10.521, 3.856, 2.562], [0.876, 8.77, 6.312], [1.378, 8.715, 9.205], [3.941, 10.594, 3.434], [2.217, 3.468, 9.321], [6.907, 2.889, 4.497], [10.601, 8.895, 2.816], [5.537, 8.572, 3.624], [4.554, 7.246, 9.522], [10.044, 4.502, 5.205], [9.057, 10.812, 6.603], [7.474, 4.248, 7.098], [0.358, 6.798, 4.518], [5.203, 10.243, 5.691], [6.335, 5.171, 9.434], [9.983, 8.409, 7.389], [2.6, 2.995, 5.734], [4.563, 4.425, 4.432], [10.887, 7.392, 9.694], [4.972, 0.909, 0.788], [5.947, 6.179, 2.589], [6.673, 2.574, 8.974]], "Si": [[10.062, 2.877, 1.375], [9.91, 3.66, 10.214], [7.278, 4.057, 8.687], [8.991, 9.177, 6.414], [0.986, 3.133, 5.801], [9.349, 8.067, 3.428], [10.429, 9.88, 1.539], [4.489, 9.473, 4.455]], "Ta": [[2.389, 0.016, 3.722], [6.988, 0.779, 9.556], [8.729, 0.548, 3.297], [6.273, 7.935, 1.998], [6.868, 10.848, 6.283], [1.947, 6.298, 1.473], [10.179, 0.865, 5.948], [0.099, 8.071, 7.844], [1.01, 0.593, 0.696], [6.572, 1.724, 1.279], [0.959, 4.871, 8.712], [10.664, 0.327, 9.396], [2.745, 3.6, 11.103], [2.818, 7.82, 10.267], [1.543, 8.341, 4.466], [2.946, 3.589, 3.919], [5.282, 6.053, 10.74], [6.246, 4.51, 3.592], [11.017, 5.312, 3.733], [4.45, 10.774, 0.106], [11.393, 8.697, 10.82], [8.38, 3.559, 5.535]]}}, "structure_relaxed_by_dft": {"cubic_cell_side_angstrom": 11.624, "positions_angstrom": {"O": [[8.681, 11.536, 9.558], [2.142, 0.222, 5.356], [2.704, 11.183, 0.929], [10.241, 2.086, 9.626], [2.271, 6.183, 9.392], [9.5, 6.407, 3.247], [2.309, 7.552, 2.815], [0.503, 0.3, 10.401], [7.287, 8.921, 6.692], [2.231, 2.001, 0.138], [7.946, 8.331, 2.496], [1.23, 9.965, 3.578], [9.333, 10.998, 1.85], [6.429, 6.982, 0.247], [8.889, 1.98, 6.744], [6.887, 0.342, 2.394], [3.568, 9.594, 10.607], [10.07, 11.318, 4.34], [9.516, 3.721, 0.037], [0.098, 10.352, 0.801], [11.055, 1.77, 0.771], [3.211, 8.518, 5.113], [8.652, 2.045, 1.892], [9.294, 1.992, 4.379], [3.267, 1.891, 3.278], [5.353, 9.444, 1.139], [9.113, 8.478, 4.903], [0.287, 5.946, 2.022], [0.571, 6.555, 7.488], [4.481, 4.3, 11.125], [10.896, 9.825, 9.327], [6.21, 3.547, 1.885], [1.656, 4.828, 0.027], [1.371, 7.775, 0.02], [2.794, 4.776, 2.446], [8.702, 4.172, 9.22], [11.12, 0.289, 7.547], [0.968, 4.09, 4.361], [5.651, 11.301, 10.351], [6.494, 0.16, 7.743], [7.577, 5.187, 4.572], [0.904, 0.796, 2.574], [7.454, 11.594, 4.743], [3.651, 6.757, 0.184], [11.185, 4.53, 9.785], [11.622, 1.924, 5.599], [9.893, 8.791, 0.287], [7.358, 1.644, 11.233], [0.53, 4.008, 7.115], [10.491, 3.81, 2.501], [0.686, 8.966, 6.212], [1.465, 8.689, 9.19], [3.918, 10.557, 3.438], [2.186, 3.566, 9.163], [6.896, 2.828, 4.387], [10.528, 8.81, 2.771], [5.467, 8.513, 3.682], [4.634, 7.308, 9.542], [9.996, 4.446, 5.159], [8.995, 10.648, 6.587], [7.37, 4.161, 7.014], [0.287, 6.805, 4.491], [5.121, 10.204, 5.725], [6.357, 5.141, 9.383], [9.827, 8.193, 7.405], [2.542, 2.973, 5.754], [4.564, 4.37, 4.519], [10.954, 7.224, 9.725], [4.916, 1.019, 0.752], [5.805, 6.161, 2.629], [6.608, 2.516, 8.938]], "Si": [[9.986, 2.848, 1.322], [9.892, 3.589, 10.096], [7.226, 3.985, 8.613], [8.892, 9.004, 6.407], [0.935, 3.196, 5.796], [9.28, 7.982, 3.398], [10.353, 9.818, 1.507], [4.414, 9.435, 4.488]], "Ta": [[2.352, 0.048, 3.647], [6.983, 0.731, 9.548], [8.646, 0.525, 3.268], [6.2, 7.905, 2.032], [6.827, 10.742, 6.272], [2.007, 6.262, 1.492], [10.128, 0.801, 5.903], [0.062, 8.3, 7.817], [0.984, 0.586, 0.694], [6.545, 1.78, 1.267], [0.936, 5.028, 8.658], [10.616, 0.232, 9.304], [2.741, 3.582, 10.94], [2.884, 7.833, 10.256], [1.447, 8.367, 4.42], [2.956, 3.56, 3.952], [5.328, 6.031, 10.708], [6.191, 4.504, 3.574], [10.964, 5.276, 3.676], [4.42, 10.776, 0.209], [11.396, 8.601, 10.765], [8.335, 3.496, 5.478]]}}, "run_times": ["melt and quench on the learned potential PET-MAD-S 1.6 (with VASP's single points, to correct its pressure), 6 runs (98 to 101 atoms): 5,608 to 10,074 s each on 4 vCPUs (AMD EPYC).", "r²SCAN+rVV10 relaxation in VASP, 6 runs (98 to 101 atoms): 657 to 2,163 s each on 16 vCPUs (AMD EPYC).", "r²SCAN response to a field in VASP, 4 runs (98 to 101 atoms): 2,990 to 4,111 s each on 16 vCPUs (AMD EPYC).", "r²SCAN+rVV10 force constants in VASP, 4 runs (98 to 101 atoms): 692 to 1,414 s each on 16 vCPUs (AMD EPYC).", "r²SCAN+rVV10 elastic constants in VASP, 6 runs (98 to 101 atoms): 1,096 to 1,799 s each on 16 vCPUs (AMD EPYC).", "HSE06 levels in VASP, 4 runs (98 to 101 atoms): 207 to 338 s each on 16 vCPUs (AMD EPYC, Intel Xeon).", "r²SCAN optical spectrum in VASP, 4 runs (98 to 101 atoms): 714 to 1,003 s each on 16 vCPUs (AMD EPYC).", "r²SCAN response to a field in VASP (again, by damped steps, as the Born charges had missed their sum rule), 2 runs (98 to 101 atoms): 3,726 to 3,909 s each on 16 vCPUs (AMD EPYC)."]}